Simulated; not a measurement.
{"formula": "TlF4", "space_group": "C2/m", "property": "refractive index and optical absorption", "method": {"name": "r²SCAN+rVV10 by independent particles, moved to HSE06's gap, without excitons, local fields, phonons or spin–orbit coupling", "program": "dft", "known_error": "In our tests on 54 crystals with direct gaps over 1.2 eV, it missed the refractive index measured below the gap by 3% on average, while Abbe numbers were about a quarter too high, and absorption near the edge was often only half the measured."}, "notes": ["Local fields would lower the index and the absorption most for light polarised perpendicular to its layers. In our tests on four layered semiconductors, that index less the one within the layers was 0.2 to 0.6 too high, so a large birefringence may be half the real one, and a small one many times too small or of the wrong sign. If p, d or f levels of Tl form a band edge, spin–orbit coupling mixes them, which can brighten a weak or forbidden transition, though not one that parity forbids, and can shrink the spread between polarisations.", "The onsets rest on HSE06's gap, which is too narrow in such halides, and leave out excitons, which lower a real edge and so take back part of that error. In our tests on five, that gap lay from 1.5 eV under the measured edge of absorption to 0.3 above it.", "The remaining notes are on the crystal's structure and ground state.", "The gap of a halide in r²SCAN+rVV10 is typically 25 to 35% too narrow, by our tests."], "structure": {"cell": {"a": 6.077, "b": 10.423, "c": 5.036, "beta": 104.76}, "sites": [["Tl", "4g", 0, 0.1692, 0], ["F", "4i", 0.1205, 0, 0.8187], ["F", "4i", 0.4113, 0, 0.5669], ["F", "8j", 0.1702, 0.2789, 0.7402]], "relaxed_in": "r²SCAN+rVV10", "starting_structure": "a calculated one from the Open Quantum Materials Database"}, "values": {"refractive_index_at_long_wavelengths": 1.58, "electronic_permittivity": 2.51, "refractive_index_at_589_nm": 1.61, "refractive_index_at_589_nm_by_polarisation": {"at 36° from c": 1.55, "along b": 1.56, "at 22° from a": 1.7}, "birefringence_at_long_wavelengths": 0.139, "birefringence_at_589_nm": 0.145, "abbe_number": 35, "onset_of_direct_absorption_at_1_per_μm_eV": 4.85, "onset_above_band_gap_eV": 0.48, "onset_of_direct_absorption_at_10_per_μm_eV": 5.47, "direct_absorption_at_589_nm_per_μm": 0, "efficiency_of_an_ideal_solar_cell_0.5_μm_thick_by_direct_absorption_percent": 0.0}, "ground_state": {"method": "r²SCAN+rVV10", "program": "dft", "energy_above_hull_meV_per_atom": 127, "magnetic_order": "none"}, "notes_on_the_results": {"notes": ["Every transition is moved up by 1.56 eV, which makes the least direct gap 4.58 eV, as in HSE06. The band gap in HSE06 is 4.37 eV, and without phonons nothing is absorbed between the two.", "The transition across r²SCAN+rVV10's least direct gap, at Γ, is forbidden or nearly so: its Kane energy 2|p|²/m is under 0.01 eV. The first transition at that point whose mean Kane energy is 1 eV or more lies 1.89 eV higher.", "Some polarisation reaches 1 per μm at 4.82 eV, and at 5.07 eV all of them do, a spread of 0.25 eV. The first polarisation lies nearly perpendicular to the ab plane and the last at 9° from a, 87° apart.", "Up to 12 eV, the mean ε₂, smoothed by 0.1 eV, has peaks of 2.3 at 6.6 eV and 1.5 at 8.8 eV."]}, "run_times": {"this_property": ["HSE06 single point with band energies (10 atoms, 80 k-points, bands at 4 k-points): 11 s on 16 vCPUs (AMD EPYC).", "r²SCAN+rVV10 single point with independent-particle optics (10 atoms, 120 k-points, 60-point k-mesh for the optics, 74 bands, k·p interpolation between the k-points): 42 s on 4 vCPUs (Intel Xeon).", "r²SCAN+rVV10 single point with independent-particle optics (10 atoms, 120 k-points, 1 k-point for the optics, 17 empty bands): 17 s on 4 vCPUs (Intel Xeon).", "Together these used 6.9 vCPU-minutes."]}}